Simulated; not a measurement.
{"formula": "Rb2SeS", "space_group": "Cmcm", "property": "effective masses", "method": {"name": "r²SCAN+rVV10 without spin–orbit coupling or phonons, as the bare bands' conductivity masses, averaged over each edge's carriers at 300 K", "program": "The DFT code and BoltzTraP2 26.3.1", "known_error": "In our tests against HSE06 with spin–orbit coupling, r²SCAN's mean masses were 8% off for the electrons of 12 semiconductors and 13% off for the holes of nine, which were mostly too light."}, "notes": ["A carrier's mass is the harmonic mean over directions.", "The distance to the next band is the least at one k-point, among the states within 0.1 eV of the edge.", "Coordinates of k are in the reciprocal axes of the conventional cell.", "The remaining notes are on the crystal's structure and ground state.", "The gap in r²SCAN+rVV10 is typically 20 to 30% too narrow, by our tests."], "structure": {"cell": {"a": 4.615, "b": 13.523, "c": 8.649}, "sites": [["Rb", "8f", 0, 0.1256, -0.0035], ["Se", "4c", 0, 0.517, 0.25], ["S", "4c", 0, 0.6853, 0.25]], "relaxed_in": "r²SCAN+rVV10", "starting_structure": "a calculated one from the Alexandria database"}, "values": {"electron_mass_mₑ": 0.67, "electron_masses_by_direction_mₑ": {"along b": 0.41, "along a": 0.83, "along c": 1.2}, "electron_density_of_states_mass_mₑ": 0.71, "effective_density_of_conduction_states_at_300_K_per_cm3": 1.5e+19, "conduction_bottom_at": "zone-boundary point k = (0, 1, 0)", "distance_to_the_next_conduction_band_eV": 0.11, "hole_mass_mₑ": 1.2, "hole_masses_by_direction_mₑ": {"along a": 0.6, "along c": 2.0, "along b": 4.0}, "hole_density_of_states_mass_mₑ": 1.7, "effective_density_of_valence_states_at_300_K_per_cm3": 5.4e+19, "valence_top_at": "zone-boundary point k = (0, 1, 0)", "distance_to_the_next_valence_band_eV": 0.13}, "ground_state": {"method": "r²SCAN+rVV10", "program": "dft", "energy_above_hull_meV_per_atom": 31, "magnetic_order": "none"}, "run_times": {"this_property": ["r²SCAN+rVV10 single point with band energies (8 atoms, 45 k-points, bands at 48 k-points): 24 s on 4 vCPUs (Intel Xeon).", "r²SCAN+rVV10 single point with band energies, 4 runs (8 atoms, 45 k-points): from 8 s (bands at 259 k-points) to 16 s (bands at 320 k-points) on 16 vCPUs (Intel Xeon), summing to 47 s.", "BoltzTraP2, band interpolation and Boltzmann transport (8 atoms, 6 bands, 539 irreducible k-points): 8 s on 4 vCPUs (AMD EPYC).", "Together these used 15 vCPU-minutes."]}}